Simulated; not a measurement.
{"formula": "Tl2ErBr5", "space_group": "C2/c", "property": "refractive index and optical absorption", "method": {"name": "r²SCAN+rVV10 by independent particles, moved to HSE06's gap, without excitons, local fields, phonons or spin–orbit coupling", "program": "our DFT code", "known_error": "We have no test with 4f electrons held in the core, and in our tests on 54 other crystals with direct gaps over 1.2 eV, it missed the refractive index measured below the gap by 3% on average."}, "notes": ["If p, d or f levels of Tl form a band edge, spin–orbit coupling mixes them, which can brighten a weak or forbidden transition, though not one that parity forbids, and can shrink the spread between polarisations. The 4f electrons of Er are held in the core, so every transition from or to them is missing, and the real crystal can absorb light below these onsets.", "The onsets share the error of HSE06's gap. In our tests on ten halides of Tl or Pb, HSE06 without spin–orbit coupling missed the measured gap by 0.3 eV on average, either way.", "In our tests on five halides of Tl or Pb, HSE06's gap with the coupling was 0.4 to 1.0 eV narrower than the measured one.", "Coordinates of k are in the reciprocal axes of the conventional cell.", "The remaining notes are on the crystal's structure and ground state.", "Er is calculated as trivalent, with its 4f electrons held in the core, so their moment and levels are left out. Its PAW file is pslibrary's, regenerated with an added f projector that was set by agreement with VASP.", "The gap in r²SCAN+rVV10 is usually too narrow, but the 4f levels that are left out, above all Pr's and Tb's, can really lie inside a wide gap, and make the real one narrower still.", "With spin–orbit coupling a gap in r²SCAN+rVV10 is usually too narrow, so it needn't be nearer the real one than the gap without.", "The ground state's values with spin–orbit coupling are our DFT code's without it, plus the changes that VASP finds in r²SCAN, since our DFT code can't add it with our PAW files that hold 4f electrons in the core."], "caution": "Some of these results are doubtful; see the notes after them.", "structure": {"cell": {"a": 17.321, "b": 7.09, "c": 10.155, "beta": 121.98}, "sites": [["Tl", "8f", 0.1765, 0.5333, 0.5002], ["Er", "4a", 0, 0, 0], ["Br", "4e", 0, 0.8284, 0.25], ["Br", "8f", 0.0673, 0.3275, 0.1585], ["Br", "8f", 0.176, 0.1219, 0.6188]], "relaxed_in": "r²SCAN+rVV10", "starting_structure": "a calculated one from the Alexandria database"}, "values": {"refractive_index_at_long_wavelengths": 2.06, "electronic_permittivity": 4.23, "refractive_index_at_589_nm": 2.13, "refractive_index_at_589_nm_by_polarisation": {"nearly perpendicular to the bc plane": 2.11, "at 5° from c": 2.14, "along b": 2.15}, "birefringence_at_long_wavelengths": 0.033, "birefringence_at_589_nm": 0.041, "abbe_number": 20, "onset_of_direct_absorption_at_1_per_μm_eV": 4.39, "onset_above_band_gap_eV": 0.3, "onset_of_direct_absorption_at_10_per_μm_eV": 4.57, "direct_absorption_at_589_nm_per_μm": 0, "efficiency_of_an_ideal_solar_cell_0.5_μm_thick_by_direct_absorption_percent": 0.0}, "ground_state": {"method": "r²SCAN+rVV10", "program": "our DFT code", "energy_above_hull_meV_per_atom": 9, "magnetic_order_without_4f_moments": "none"}, "notes_on_the_results": {"notes": ["Every transition is moved up by 0.53 eV, which makes the least direct gap 4.13 eV, as in HSE06. The band gap in HSE06 is 4.09 eV, and without phonons nothing is absorbed between the two.", "The transition across r²SCAN+rVV10's least direct gap, at the zone-boundary point k = (0.5, 0.5, 0), is weak: its Kane energy 2|p|²/m is 0.32 eV, as a mean over polarisations. The first transition at that point whose mean Kane energy is 1 eV or more lies 0.78 eV higher.", "Some polarisation reaches 1 per μm at 4.24 eV, and at 4.48 eV all of them do, a spread of 0.24 eV. The first polarisation lies along b and the last nearly perpendicular to the ab plane, 90° apart.", "Up to 11 eV, the mean ε₂, smoothed by 0.1 eV, has peaks of 7.9 at 6.0 eV and 3.4 at 9.6 eV.", "Spin–orbit coupling, which is left out, narrows the least direct gap by an estimated 0.21 eV, and may move the onsets by as much.", "The remaining notes are on the crystal's structure and ground state.", "The crystal's relaxation moved far from the starting structure.", "The ground state's band edges weren't searched for again with spin–orbit coupling, so its gap with that may be too wide."]}, "run_times": {"this_property": ["Our DFT code, HSE06 single point with band energies (16 atoms, 12 k-points, bands at 6 k-points): 3.5 min on 16 vCPUs (Intel Xeon).", "Our DFT code, r²SCAN+rVV10 single point with independent-particle optics (16 atoms, 36 k-points, 173 bands, k·p interpolation between the k-points): 4.1 min on 4 vCPUs (Intel Xeon).", "Our DFT code, r²SCAN+rVV10 single point with independent-particle optics (16 atoms, 36 k-points, 1 k-point for the optics, 53 empty bands): 1.7 min on 4 vCPUs (Intel Xeon).", "Together these used 79 vCPU-minutes."]}}